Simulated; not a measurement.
{"formula": "Hg(NO3)(OH)", "space_group": "P2_1/c", "property": "Seebeck coefficient against doping and temperature", "of": {"carriers": "holes"}, "method": {"name": "Boltzmann equation at a constant relaxation time, on HSE06's bands with spin–orbit coupling, as our own script fitted them to its levels and r²SCAN's", "program": "The DFT code and BoltzTraP2 26.3.1", "known_error": "In our only tests with gaps over 1 eV in r²SCAN, on three oxides and TiCoSb, whose gaps reach 2.2 eV, it fell short of all 14 measured coefficients, typically by a third."}, "notes": ["BoltzTraP2 interpolated the bands from 126 k-points that symmetry leaves distinct, and misses further points near the edges by about 2 meV.", "Each mass is that of one parabolic band with as many holes and the same conductivity or Seebeck coefficient.", "The values without an axis are for grains of all orientations side by side. In so low a symmetry the axes are the conductivity's principal ones, which are found anew at each doping and temperature.", "While one sign of carrier conducts, the coefficient depends on how the relaxation time changes with energy, and not on its length. The second set of values has scattering in proportion to the density of states, which in doped crystals missed measurements by more, nearly always falling short, and sometimes had the wrong sign.", "Doping only moves the Fermi level in the static crystal's bands, which is crude at 10²¹ per cm³. Phonon drag and polarons are left out, and whether the crystal can be so doped or so heated isn't calculated.", "The remaining notes are on the crystal's structure and ground state.", "The gap in r²SCAN+rVV10 is typically 20 to 30% too narrow, by our tests."], "caution": "Some of these results are doubtful; see the notes after them.", "structure": {"cell": {"a": 6.517, "b": 7.163, "c": 7.621, "beta": 114.42}, "sites": [["Hg", "4e", 0.004, 0.1311, 0.2725], ["N", "4e", 0.4135, 0.159, 0.0811], ["H", "4e", 0.2754, 0.6358, 0.9502], ["O", "4e", 0.1095, 0.6305, 0.9024], ["O", "4e", 0.213, 0.1049, 0.0384], ["O", "4e", 0.4266, 0.5722, 0.2977], ["O", "4e", 0.4434, 0.2005, 0.4961]], "relaxed_in": "r²SCAN+rVV10", "starting_structure": "a calculated one from the Materials Project"}, "values": {"net_doping_per_cm3": [1e+18, 1e+19, 1e+20, 1e+21], "seebeck_coefficient_microvolt_per_K": {"300 K": [768, 570, 372, 177], "600 K": [829, 630, 432, 234], "900 K": [858, 660, 462, 263]}, "seebeck_coefficient_with_scattering_by_density_of_states_microvolt_per_K": {"300 K": [730, 532, 334, 140], "600 K": [803, 604, 406, 210], "900 K": [852, 654, 456, 260]}, "seebeck_coefficient_by_axis_microvolt_per_K": {"best conducting": {"300 K": [772, 574, 376, 184], "600 K": [844, 645, 447, 250], "900 K": [870, 672, 474, 275]}, "second": {"300 K": [760, 561, 362, 163], "600 K": [805, 606, 408, 208], "900 K": [835, 637, 438, 239]}, "third": {"300 K": [790, 592, 393, 195], "600 K": [836, 638, 439, 240], "900 K": [864, 666, 467, 268]}}, "conductivity_over_relaxation_time_1e18_per_ohm_m_s": {"300 K": [0.0038, 0.038, 0.38, 3.6], "600 K": [0.0025, 0.025, 0.25, 2.4], "900 K": [0.0018, 0.018, 0.18, 1.8]}, "conductivity_over_relaxation_time_by_axis_1e18_per_ohm_m_s": {"best conducting": {"300 K": [0.0057, 0.057, 0.56, 5.3], "600 K": [0.0041, 0.041, 0.4, 3.9], "900 K": [0.0032, 0.032, 0.31, 3.0]}, "second": {"300 K": [0.0048, 0.048, 0.48, 4.4], "600 K": [0.0028, 0.028, 0.28, 2.5], "900 K": [0.0018, 0.018, 0.18, 1.7]}, "third": {"300 K": [0.0011, 0.011, 0.11, 1.1], "600 K": [0.00078, 0.0078, 0.078, 0.75], "900 K": [0.00058, 0.0058, 0.058, 0.56]}}, "fermi_level_below_the_valence_band_top_eV": {"300 K": [-0.18, -0.12, -0.06, 0.01], "600 K": [-0.41, -0.29, -0.17, -0.04], "900 K": [-0.66, -0.48, -0.3, -0.11]}, "conductivity_mass_in_electron_masses": {"300 K": [7.3, 7.3, 7.4, 7.9], "600 K": [11, 11, 11, 12], "900 K": [15, 15, 15, 16]}, "seebeck_mass_in_electron_masses": {"300 K": [8.4, 8.4, 8.4, 7.8], "600 K": [6.7, 6.7, 6.7, 6.4], "900 K": [5.6, 5.6, 5.6, 5.4]}, "highest_power_factor_over_relaxation_time_1e10_W_per_m_K2_s": {"300 K": 11, "600 K": 13, "900 K": 12}, "doping_at_that_power_factor_per_cm3": {"300 K": 1e+21, "600 K": 1e+21, "900 K": 1e+21}, "seebeck_coefficient_at_that_power_factor_microvolt_per_K": {"300 K": 180, "600 K": 234, "900 K": 263}, "gap_of_these_bands_eV": 3.73}, "ground_state": {"method": "r²SCAN+rVV10", "program": "dft", "energy_above_hull_meV_per_atom": 0, "magnetic_order": "none"}, "notes_on_the_results": {"notes": ["The holes are so heavy that they may hop rather than move in bands, which the calculation assumes.", "The bands are r²SCAN's, corrected by a fit to HSE06's own levels at 39 k-points. Near the edges the fit misses a point that is left out of it by about 5 meV, on average.", "The bands have a gap of 3.73 eV, against a gap of 2.37 eV in r²SCAN with spin–orbit coupling.", "Within 0.3 eV of their top, the valence bands have maxima at the zone-boundary point k = (0, 0, 0.5) (one valley, shared by 2 bands), at the zone-boundary point k = (0, 0.5, 0) (one valley, 0.09 eV lower) and at the zone-boundary point k = (0, 0, 0.5) (one valley, 0.15 eV lower). Here k is in the reciprocal axes of the conventional cell. Valleys with a barrier of under 15 meV between them count as one.", "The highest power factor is sought among the dopings of 10¹⁷ to 10²¹ per cm³ that give the coefficient the carriers' own sign, and leave the Fermi level within 0.5 eV of the gap. At 600 and 900 K it is still rising at one of those limits."]}, "run_times": {"this_property": ["r²SCAN single point (28 atoms, 36 k-points): 7 s on 4 vCPUs (AMD EPYC 9R45).", "r²SCAN single point (28 atoms, 120 k-points): 10 s on 16 vCPUs (AMD EPYC).", "r²SCAN single point with band energies, 2 runs (28 atoms, 36 k-points): 8 s (bands at 16 k-points) and 14 s (bands at 92 k-points) on 16 vCPUs (AMD EPYC).", "r²SCAN+SOC single point with band energies, 6 runs (28 atoms, 36 k-points): from 11 s (bands at 5 k-points) to 49 s (bands at 68 k-points) on 16 vCPUs, summing to 2.3 min.", "Gaussian-process model of a hybrid's correction to the bands, 3 runs: 1 to 2 s each on 4 vCPUs (Intel Xeon), summing to 5 s.", "HSE06+SOC single point with band energies, 5 runs (28 atoms, 20 k-points, bands at 6 k-points, light settings): 2.0 to 3.8 min each on 32 vCPUs (Intel Xeon), summing to 14 min.", "BoltzTraP2, band interpolation and Boltzmann transport (28 atoms, 12 bands, 126 irreducible k-points): 6 s on 4 vCPUs (Intel Xeon).", "BoltzTraP2, band interpolation and search for valleys (28 atoms, 12 bands, 126 irreducible k-points): 4 s on 4 vCPUs (Intel Xeon).", "Together these used 8.1 vCPU-hours."]}}